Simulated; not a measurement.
{"formula": "LuNi2O4", "space_group": "Fd-3m", "property": "relaxed structure and formation energy", "method": {"name": "r²SCAN", "program": "dft", "known_error": "On oxides and halides in our tests, it missed measured formation enthalpies by 0.07 eV per atom and volumes by 1% on average. Its competing phases and elements may have used any of our builds. Put on one zero, their energies agreed within 0.13 meV per atom in nine of ten, but about one magnetic run in fifty ended in another state."}, "notes": ["A learned potential took the relaxation's first steps, and DFT finished it. No distortion of lower symmetry was looked for, except any that an order of spins or orbitals brings, so the crystal may be unstable against one.", "The hull is built from a list of measured and predicted phases of these elements, in the same method. Most of those were relaxed by a learned potential and then loosely by DFT, which in a few left the potential's cell as it was.", "In our tests the cohesive energies of 22 transition metals missed by 0.4 eV per atom on average, and a compound carries its elements' errors in proportion.", "The states at the Fermi level are averaged over about 0.1 eV.", "Our list of phases has no other structure of this formula, so none was compared.", "Without a U, r²SCAN can turn an insulating oxide or halide with moments into a metal.", "r²SCAN can give a metal moments that are too large, or that the real one lacks, and can choose the wrong order."], "structure": {"origin_choice": 2, "cell": {"a": 8.557}, "sites": [["Lu", "8a", 0.125, 0.125, 0.125], ["Ni", "16d", 0.5, 0.5, 0.5], ["O", "32e", 0.2652, 0.2652, 0.2652]], "relaxed_in": "r²SCAN", "before_relaxation": {"source": "a calculated one from the Open Quantum Materials Database", "space_group": "Fd-3m", "origin_choice": 2, "cell": {"a": 8.576}, "sites": [["Lu", "8a", 0.125, 0.125, 0.125], ["Ni", "16d", 0.5, 0.5, 0.5], ["O", "32e", 0.2639, 0.2639, 0.2639]]}}, "values": {"formation_energy_eV_per_atom": -1.957, "energy_above_hull_meV_per_atom": 160, "cohesive_energy_eV_per_atom": 5.53, "band_gap_eV": 0.0, "states_at_fermi_level_per_eV_per_atom": 0.53, "unenhanced_sommerfeld_coefficient_mJ_per_K2_per_mol_of_atoms": 1.26, "density_g_per_cm3": 7.56, "volume_Å3_per_atom": 11.19, "magnetic_order": "ferromagnetic", "kind_of_order_is_decided_in_this_method": true, "net_moment_μB_per_formula_unit": 3.0, "dimensions_of_bonding": 3, "is_polar": false, "nearest_neighbours_Å": {"Ni–O": 2.02, "Lu–O": 2.08}, "neighbours": {"Lu": "4 O at 2.08 Å [LuO₄ tetrahedron]", "Ni": "6 O at 2.02 Å [NiO₆ octahedron, angles 82 to 98°]", "O": "3 Ni at 2.02 Å and 1 Lu at 2.08 Å"}, "shortest_distances_of_other_pairs_Å": {"Ni–Ni": 3.03, "Lu–Ni": 3.55, "Lu–Lu": 3.71}, "lowest_mixture_of_other_formulas": [{"formula": "Ni7O8", "space_group": "Fm-3m", "share_of_atoms": 0.429, "formation_energy_eV_per_atom": -1.158, "structure_is_from": "our own calculations"}, {"formula": "LuNiO3", "space_group": "Pnma", "share_of_atoms": 0.429, "formation_energy_eV_per_atom": -2.497, "structure_is_from": "the Materials Project"}, {"formula": "Lu2O3", "space_group": "Ia-3", "share_of_atoms": 0.143, "formation_energy_eV_per_atom": -3.86, "structure_is_from": "the Materials Project"}], "energy_above_that_mixture_meV_per_atom": 160}, "notes_on_the_results": {"notes": ["Through its 4 O, Lu shares corners with 12 Ni. Through its 6 O, Ni shares edges with 6 Ni, and corners with 6 Lu.", "The formation energy is relative to hcp Lu (ferromagnetic in r²SCAN, unlike the real metal; the moments lower that metal by about 25 meV per Lu atom), ferromagnetic fcc Ni and O₂ molecules."]}, "run_times": {"relaxation_and_ground_state": ["The learned potential PET-OMat, first guess at the structure, which DFT may not use (14 atoms): 6 s on 4 vCPUs (Intel Xeon).", "r²SCAN single point, 11 runs (14 atoms): from 5 s (4×4×4 k-mesh, spin-polarised) to 21 s (8×8×8 k-mesh, spin-polarised) on 4 vCPUs, summing to 2.1 min.", "r²SCAN single point, 4 runs (spin-polarised, light settings): from 8 s (28 atoms, 108 k-points) to 13 s (14 atoms, 5×5×5 k-mesh) on 16 vCPUs, summing to 43 s.", "r²SCAN single point, 3 runs (spin-polarised): from 3 s (14 atoms, 5×5×5 k-mesh, light settings) to 4 s (28 atoms, 256 k-points) on one H100 GPU, summing to 9 s.", "r²SCAN relaxation (14 atoms, 6×6×6 k-mesh, spin-polarised, 6 steps): 13 s on 4 vCPUs (AMD EPYC 9R45).", "r²SCAN relaxation (28 atoms, 108 k-points, spin-polarised, 8 steps): 26 s on 16 vCPUs (AMD EPYC).", "r²SCAN single point with band energies, 3 runs (14 atoms, 8×8×8 k-mesh, spin-polarised): from 15 s (bands at 6 k-points) to 24 s (bands at 20 k-points) on 4 vCPUs, summing to 56 s.", "Together these used 32 vCPU-minutes and 9 s of an H100."]}}